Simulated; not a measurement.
{"formula": "Mg(ClO4)2·2H2O", "space_group": "C2/m", "property": "band gap", "method": {"name": "HSE06, without phonons or spin–orbit coupling, but for the values that name the coupling", "program": "dft"}, "notes": ["HSE06's band edges were sought on its k-mesh, at points where the ground state's bands lie at or near their edges, and where its own levels pointed to a narrower gap. So a place that symmetry doesn't fix is usually taken from those bands, and is only rough.", "Coordinates of k are in the reciprocal axes of the conventional cell."], "values": {"band_gap_eV": 7.83, "gap_type": "indirect", "valence_top_at": "near k = (0.36, 0, 0.42)", "conduction_bottom_at": "Γ", "least_direct_gap_eV": 7.86, "least_direct_gap_at": "Γ", "band_gap_with_spin_orbit_eV": 7.83}, "structure": {"cell": {"a": 13.952, "b": 5.232, "c": 5.235, "beta": 108.27}, "sites": [["Mg", "2a", 0, 0, 0], ["H", "8j", 0.1539, 0.1484, 0.8249], ["Cl", "4i", 0.3754, 0, 0.6743], ["O", "4i", 0.1207, 0, 0.8675], ["O", "4i", 0.3244, 0, 0.8736], ["O", "4i", 0.3062, 0, 0.4061], ["O", "8j", 0.0598, 0.2756, 0.2922]], "relaxed_in": "r²SCAN+rVV10", "starting_structure": "a calculated one from the Materials Project"}, "ground_state": {"method": "r²SCAN+rVV10", "program": "dft", "energy_above_hull_meV_per_atom": 47, "band_gap_eV": 6.45, "magnetic_order": "none"}, "notes_on_the_results": {"notes": ["Spin–orbit coupling doesn't change the gap in r²SCAN on this structure, and so is taken not to change HSE06's."], "on_the_method": {"known_error": "In our tests on 19 crystals other than halides to which it gave over 6 eV, HSE06 missed the measured gap, mostly an edge of absorption, by 0.65 eV on average, and was usually too narrow."}}, "run_times": {"this_property": ["HSE06 single point with band energies (17 atoms, 32 k-points, bands at 5 k-points): 11 s on 16 vCPUs (AMD EPYC).", "r²SCAN single point (17 atoms, 60 k-points): 9 s on 4 vCPUs (AMD EPYC).", "r²SCAN single point (17 atoms, 200 k-points): 8 s on 16 vCPUs (AMD EPYC).", "r²SCAN single point with band energies (17 atoms, 60 k-points, bands at 115 k-points): 7 s on 16 vCPUs (AMD EPYC).", "r²SCAN single point with band energies (17 atoms, 60 k-points, bands at 21 k-points): 11 s on 4 vCPUs (AMD EPYC).", "r²SCAN+SOC single point with band energies (17 atoms, 60 k-points, with a search for the band edges over many further k-points): 11 s on 16 vCPUs (AMD EPYC).", "Together these used 11 vCPU-minutes.", "Of these, the runs added for a study of the band edges with spin–orbit coupling (methods run: r²SCAN, r²SCAN+SOC) used 8.3 vCPU-minutes.", "A calculation may also rest on runs that weren't added for it."]}}